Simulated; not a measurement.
{"series": "Ions by the loss of Cp from AlCpMeₙ, in the gas", "what_changes": "the number of Me ligands, n", "about": "These values are gathered from the members' own records, and the series may have further members that aren't given here. A pair of members is compared in the methods that have both. The methods disagree on it if two put it in opposite orders, each by more than any stated margin, and it's otherwise too close to tell if one is within that margin. Signs are counted likewise. A percentage is null where the mean size is within the margin. Agreement between methods doesn't show that they're right.", "quantities": [{"quantity": "the threshold at 0 K of dissociative attachment, with the electron on what is lost, in eV", "methods_and_checks": ["A threshold is the least energy that an electron has to bring for the parts at rest, with no barrier or resonance calculated, and a negative one means that the step gives out energy. Single points in PySCF, in a triple-zeta basis with diffuse functions (quadruple zeta for CCSD(T)), on ωB97X-D3(BJ) structures, with a shared spin–orbit shift and, unless the value is vertical, zero-point energy. A member may never have been made. Each ion has the lowest form that any start reached. Other isomers weren't searched for, and may lie lower. Thresholds of attachment aren't checked against measurements."], "members": [{"member": "e⁻ + AlCp → Al + Cp⁻", "ωB97M-V": 2.32, "PBE0-D3(BJ)": 2.24, "r²SCAN-D4": 2.21, "B2GP-PLYP-D3(BJ)": 2.17, "CCSD(T)": 2.2}, {"member": "e⁻ + AlCpMe2 → AlMe2 + Cp⁻", "ωB97M-V": 1.73, "PBE0-D3(BJ)": 1.58, "r²SCAN-D4": 1.54, "B2GP-PLYP-D3(BJ)": 1.54, "CCSD(T)": 1.61}], "agreement": {"margin": 0.05, "all methods": {"on_each_member's_sign": {"agree": 2, "disagree": 0}, "on_each_pair's_order": {"agree": 1, "disagree": 0}}, "PBE0-D3(BJ) against ωB97M-V": {"on_each_member's_sign": {"agree": 2, "disagree": 0}, "on_each_pair's_order": {"agree": 1, "disagree": 0}, "mean_difference": -0.115, "mean_absolute_difference_as_percent_of_the_mean_size": 5.7, "mean_absolute_difference_in_changes_between_members_as_percent_of_their_mean_size": 11.9}, "r²SCAN-D4 against ωB97M-V": {"on_each_member's_sign": {"agree": 2, "disagree": 0}, "on_each_pair's_order": {"agree": 1, "disagree": 0}, "mean_difference": -0.15, "mean_absolute_difference_as_percent_of_the_mean_size": 7.4, "mean_absolute_difference_in_changes_between_members_as_percent_of_their_mean_size": 13.6}, "B2GP-PLYP-D3(BJ) against ωB97M-V": {"on_each_member's_sign": {"agree": 2, "disagree": 0}, "on_each_pair's_order": {"agree": 1, "disagree": 0}, "mean_difference": -0.17, "mean_absolute_difference_as_percent_of_the_mean_size": 8.4, "mean_absolute_difference_in_changes_between_members_as_percent_of_their_mean_size": 6.8}, "CCSD(T) against ωB97M-V": {"on_each_member's_sign": {"agree": 2, "disagree": 0}, "on_each_pair's_order": {"agree": 1, "disagree": 0}, "mean_difference": -0.12, "mean_absolute_difference_as_percent_of_the_mean_size": 5.9, "mean_absolute_difference_in_changes_between_members_as_percent_of_their_mean_size": 0.0}}}, {"quantity": "the threshold at 0 K of dissociative ionisation, in eV", "methods_and_checks": ["A threshold is the least energy that an electron has to bring for the parts at rest, with no barrier or resonance calculated, and a negative one means that the step gives out energy. Single points in PySCF, in a triple-zeta basis with diffuse functions (quadruple zeta for CCSD(T)), on ωB97X-D3(BJ) structures, with a shared spin–orbit shift and, unless the value is vertical, zero-point energy. A member may never have been made. Each ion has the lowest form that any start reached. Other isomers weren't searched for, and may lie lower. The check that follows covers only the members that are marked as within it. On 16 measured thresholds of dissociative ionisation (of halomethanes, three hydrides and three carbonyls), ωB97M-V is off by a mean of 0.25 eV (2.1%), which passes the limit of 3% that was set beforehand, as do its trends."], "members": [{"member": "e⁻ + AlCp → Al⁺ + Cp + 2 e⁻", "ωB97M-V": 9.76, "PBE0-D3(BJ)": 10.06, "r²SCAN-D4": 10.06, "B2GP-PLYP-D3(BJ)": 9.89, "CCSD(T)": 9.98}, {"member": "e⁻ + AlCpMe2 → AlMe2⁺ + Cp + 2 e⁻", "ωB97M-V": 9.51, "PBE0-D3(BJ)": 9.51, "r²SCAN-D4": 9.49, "B2GP-PLYP-D3(BJ)": 9.48, "CCSD(T)": 9.59}], "agreement": {"margin": 0.05, "all methods": {"on_each_member's_sign": {"agree": 2, "disagree": 0}, "on_each_pair's_order": {"agree": 1, "disagree": 0}}, "PBE0-D3(BJ) against ωB97M-V": {"on_each_member's_sign": {"agree": 2, "disagree": 0}, "on_each_pair's_order": {"agree": 1, "disagree": 0}, "mean_difference": 0.15, "mean_absolute_difference_as_percent_of_the_mean_size": 1.6, "mean_absolute_difference_in_changes_between_members_as_percent_of_their_mean_size": 120.0}, "r²SCAN-D4 against ωB97M-V": {"on_each_member's_sign": {"agree": 2, "disagree": 0}, "on_each_pair's_order": {"agree": 1, "disagree": 0}, "mean_difference": 0.14, "mean_absolute_difference_as_percent_of_the_mean_size": 1.7, "mean_absolute_difference_in_changes_between_members_as_percent_of_their_mean_size": 128.0}, "B2GP-PLYP-D3(BJ) against ωB97M-V": {"on_each_member's_sign": {"agree": 2, "disagree": 0}, "on_each_pair's_order": {"agree": 1, "disagree": 0}, "mean_difference": 0.05, "mean_absolute_difference_as_percent_of_the_mean_size": 0.8, "mean_absolute_difference_in_changes_between_members_as_percent_of_their_mean_size": 64.0}, "CCSD(T) against ωB97M-V": {"on_each_member's_sign": {"agree": 2, "disagree": 0}, "on_each_pair's_order": {"agree": 1, "disagree": 0}, "mean_difference": 0.15, "mean_absolute_difference_as_percent_of_the_mean_size": 1.6, "mean_absolute_difference_in_changes_between_members_as_percent_of_their_mean_size": 56.0}}}, {"quantity": "the threshold at 0 K of dissociative attachment, with the electron on what remains, in eV", "methods_and_checks": ["A threshold is the least energy that an electron has to bring for the parts at rest, with no barrier or resonance calculated, and a negative one means that the step gives out energy. Single points in PySCF, in a triple-zeta basis with diffuse functions (quadruple zeta for CCSD(T)), on ωB97X-D3(BJ) structures, with a shared spin–orbit shift and, unless the value is vertical, zero-point energy. A member may never have been made. Each ion has the lowest form that any start reached. Other isomers weren't searched for, and may lie lower. Thresholds of attachment aren't checked against measurements."], "members": [{"member": "e⁻ + AlCp → Al⁻ + Cp", "ωB97M-V": 3.78, "PBE0-D3(BJ)": 3.47, "r²SCAN-D4": 3.31, "B2GP-PLYP-D3(BJ)": 3.71, "CCSD(T)": 3.58}, {"member": "e⁻ + AlCpMe2 → AlMe2⁻ + Cp", "ωB97M-V": 2.59, "PBE0-D3(BJ)": 2.54, "r²SCAN-D4": 2.51, "B2GP-PLYP-D3(BJ)": 2.58, "CCSD(T)": 2.44}], "agreement": {"margin": 0.05, "all methods": {"on_each_member's_sign": {"agree": 2, "disagree": 0}, "on_each_pair's_order": {"agree": 1, "disagree": 0}}, "PBE0-D3(BJ) against ωB97M-V": {"on_each_member's_sign": {"agree": 2, "disagree": 0}, "on_each_pair's_order": {"agree": 1, "disagree": 0}, "mean_difference": -0.18, "mean_absolute_difference_as_percent_of_the_mean_size": 5.7, "mean_absolute_difference_in_changes_between_members_as_percent_of_their_mean_size": 21.8}, "r²SCAN-D4 against ωB97M-V": {"on_each_member's_sign": {"agree": 2, "disagree": 0}, "on_each_pair's_order": {"agree": 1, "disagree": 0}, "mean_difference": -0.275, "mean_absolute_difference_as_percent_of_the_mean_size": 8.6, "mean_absolute_difference_in_changes_between_members_as_percent_of_their_mean_size": 32.8}, "B2GP-PLYP-D3(BJ) against ωB97M-V": {"on_each_member's_sign": {"agree": 2, "disagree": 0}, "on_each_pair's_order": {"agree": 1, "disagree": 0}, "mean_difference": -0.04, "mean_absolute_difference_as_percent_of_the_mean_size": 1.3, "mean_absolute_difference_in_changes_between_members_as_percent_of_their_mean_size": 5.0}, "CCSD(T) against ωB97M-V": {"on_each_member's_sign": {"agree": 2, "disagree": 0}, "on_each_pair's_order": {"agree": 1, "disagree": 0}, "mean_difference": -0.175, "mean_absolute_difference_as_percent_of_the_mean_size": 5.5, "mean_absolute_difference_in_changes_between_members_as_percent_of_their_mean_size": 4.2}}}]}